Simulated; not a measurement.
{"formula": "Ca2VO4Cl", "space_group": "Pbcm", "property": "point defect", "of": {"defect": "Mo on V's site"}, "method": {"name": "r²SCAN supercell at one k-point, searched from several starting structures in PBEsol, relaxed in VASP, given its energies by single points in our DFT code, corrected for its size, and set against HSE06's band edges", "program": "VASP 6.6.1 for the supercells' structures, with our DFT code for their energies, our DFT code for the band edges and the permittivity, our DFT code for the search for higher spins, and pydefect 0.10.1 for the correction", "known_error": "Twenty donors' levels were 0.15 eV from measured ones on average, but the seven deeper than 0.1 eV were 0.4 off and the worst 1.4; formation energies were 0.5 eV off for Schottky and Frenkel pairs, nearly all in halides, and a like calculation of neutral oxygen vacancies was 0.8 eV off. All those tests but the oxygen vacancies' had VASP's energies for the supercells, and not our DFT code's. For those energies the cells weren't relaxed again in our DFT code, which would usually change the energies only slightly. A capture's relaxation and emission peak are more sensitive to that."}, "notes": ["Charges from +1 to −1 were calculated, in a supercell of 64 atoms whose images lie 9.5 Å apart. There, at one mean-value k-point, away from Γ, VASP relaxed ten defect structures with PBEsol, and then, with r²SCAN, the best at each charge that the defect held. A relaxation stops, often at its first step in the second functional, once it is predicted to gain under 4 meV more in the first or 8 meV in the second, and that gain is counted. One that runs out of steps may have up to 50 meV left. The size correction (after Kumagai and Oba) uses a static permittivity of 8.7 to 11.1 by axis.", "Where Mo has a partly filled d or f shell, its levels are less sure, since r²SCAN misplaces such a shell.", "The remaining notes are on the crystal's structure and ground state.", "In our tests on thirteen oxides of pentavalent V, the gap in r²SCAN was from 13% narrower than the measured one to 30% wider, and more often wider."], "caution": "Some of these results are doubtful; see the notes after them.", "structure": {"cell": {"a": 6.291, "b": 7.13, "c": 11.036}, "sites": [["Ca", "4c", 0.1207, 0.25, 0], ["Ca", "4d", 0.3603, 0.528, 0.25], ["V", "4c", 0.6258, 0.25, 0], ["O", "8e", 0.2107, 0.5651, 0.0286], ["O", "8e", 0.464, 0.231, 0.624], ["Cl", "4d", 0.0146, 0.808, 0.25]], "relaxed_in": "r²SCAN", "starting_structure": "a measured one from the Crystallography Open Database"}, "values": {"host_band_gap_eV": 4.93, "stable_charges": [1, 0], "further_charges_may_be_stable": true, "transition_levels": [{"charges": "+1/0", "above_valence_band_eV": 3.6, "below_conduction_band_eV": 1.33}], "formation_energy_with_fermi_level_at_valence_band_top_eV": {"+1": -2.84, "0": 0.75}, "formation_energy_with_fermi_level_in_mid_gap_eV": -0.38, "growth_for_these_energies": {"favours_the_defect": "most", "chemical_potentials_from_elements_at_0_K_eV": {"Mo": -0.07, "V": -2.31}, "in_equilibrium_with": ["solid CaMo₅O₈", "solid Ca₈Mo₇O₂₀ from the Materials Project", "solid CaMoO₄ from the Materials Project", "solid Ca₃MoO₅Cl₂ (structure by analogy)"]}, "unpaired_electrons": {"+1": 0, "0": 1}, "capture_of_a_carrier": {"charge_before": 0, "captures": "hole", "zero_phonon_line_eV": 3.6, "relaxation_energy_eV": null, "mean_phonon_energy_meV": null, "huang_rhys_factor": null, "classical_barrier_to_nonradiative_capture_eV": null, "emission_peak_if_radiative_eV": null, "emission_width_at_300_K_eV": null}}, "ground_state": {"method": "r²SCAN", "program": "our DFT code", "energy_above_hull_meV_per_atom": 0, "magnetic_order": "none"}, "notes_on_the_results": {"notes": ["Aligned by the mean electrostatic potential, HSE06's valence-band top lies 0.56 eV below r²SCAN's, and its conduction-band bottom 0.55 eV above r²SCAN's, whose gap is 3.82 eV with the supercell's settings. Unless it is said below, a deep level stays put while those edges move, so its depth changes by that edge's shift.", "The formation energies and levels are from single points in our DFT code with r²SCAN, at the same k-point, on the structures that VASP relaxed: the perfect cell's and the defect's at charges of +1, 0 and −1. The elements' energies are our DFT code's too, as the chemical potentials are. The structures, the spins, the orbitals that decide which states count and the relaxation that follows a capture are VASP's. So are r²SCAN's own gap and band edges above, and the energy by which the perfect crystal traps a carrier, which therefore compares only roughly with the energies here.", "At a charge of +1, it has 4 O at 1.76 Å, where V had 4 O at 1.71 Å. At a charge of 0, with one unpaired electron and 80% of the atoms' spin on one Mo, it has 4 O at 1.82 Å, where V had 4 O at 1.71 Å. At a charge of −1, with two unpaired electrons and 84% of the atoms' spin on one Mo and two V, it has 4 O at 1.82 Å, where V had 4 O at 1.71 Å.", "Where a closed shell's last filled and first empty orbitals lay close in energy and were at least partly localised, our DFT code relaxed it in r²SCAN both without spin and as a triplet. For the charge of −1, where they lay 0.24 eV apart, the triplet was then relaxed in VASP too, and there it lies 0.26 eV lower than the closed shell, and so takes its place. No state with opposed spins and no net moment was sought.", "At a charge of 0 the defect can capture a hole from the valence-band top, which frees 3.60 eV. The energy that the atoms then give to phonons is too sensitive to the small forces that were left on the initial structure, so it isn't given, and nor is what follows from it. Any error in HSE06's gap passes into these energies. Transitions within Mo's own d or f shells weren't calculated. The hole is taken from its band's edge, though by this method it first traps itself in this crystal, by 0.81 eV, which would lower the zero-phonon line by as much.", "At a charge of −1, but for the move of the conduction-band bottom to HSE06's, electrons are bound hardly more deeply than in the perfect crystal, if at all, and may lie on the host. So that charge isn't counted. Whether a charge more negative than 0 is stable isn't known, since that turns on an energy that this method can't give.", "These numbers aren't settled, and are only for information. With the Fermi level at the valence-band top, the formation energy came out at 5.29 eV at a charge of −1. Counted from the valence-band top, the runs put the level (0/−1) at 4.54 eV.", "Cl₂ and O₂ are taken as no richer than at 1000 K and 1 bar, and all else is at 0 K. With the Fermi level less than 2.84 eV above the valence-band top its energy is below zero, so it would form until it had pushed the Fermi level back.", "Each charge's spin was chosen at a k-point that splits degenerate levels, and in PBEsol unless another came close there or a triplet was run as above, so a higher one may be the true one. Only the nearest neighbours are listed, so longer bonds may be left out. In such a compound of V, HSE06's gap may be too wide as well as too narrow, and the levels' depths err with it. The edges' error also passes into the formation energies of charged states, and of those with a shallow or localised carrier."]}, "run_times": {"this_property": ["Our DFT code, r²SCAN single point (32 atoms, 24 k-points): 44 s on 4 vCPUs (Intel Xeon).", "Our DFT code, HSE06 single point with band energies (32 atoms, 12 k-points, bands at 1 k-point): 3.4 min on 16 vCPUs (Intel Xeon).", "Our DFT code, r²SCAN single point with band energies (32 atoms, 54 k-points, bands at 4 k-points): 11 s on 16 vCPUs (Intel Xeon).", "Our DFT code, r²SCAN DFPT Γ-point phonons, permittivity and Born charges with their ground state (32 atoms, 24 k-points, further k-points of its own for the field's response): 2.1 min on 16 vCPUs (Intel Xeon).", "pydefect, finite-size charge corrections, 13 runs: 2 to 4 s each on 4 vCPUs (AMD EPYC), summing to 35 s.", "Our DFT code, r²SCAN relaxation of a supercell's atoms, to compare its spins, 2 runs (64 atoms, 1 k-point): 56 s (3 steps) and 2.8 min (spin-polarised, 4 steps) on 4 vCPUs (Intel Xeon).", "Our DFT code, r²SCAN single point, 4 runs (64 atoms, 1 k-point): from 46 s to 2.5 min (spin-polarised, charged cell) on 4 vCPUs (Intel Xeon), summing to 5.5 min.", "Its runs, timed or not, include those on the perfect crystal, and any on an element, but not those behind its hull of competing phases."]}}